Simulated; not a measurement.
{"formula": "TaW3", "space_group": "P4/mmm", "property": "phonon-limited electrical resistivity", "method": {"name": "Harmonic phonons and their coupling to the electrons by linear response in PBEsol, with spin–orbit coupling, and then the Boltzmann equation, whose result our own script scales to the converged plasma energy", "program": "dft", "known_error": "In our tests on 16 heavy metals it gave 0.6 to 1.3 times the measured resistivities, and typically 0.85 times."}, "notes": ["Its metals are perfectly ordered here, and a real alloy of them may not be. The resistivity is the ordered model's. Scattering by disorder is left out, and can far outweigh the phonons', so the disordered alloy's may be many times higher.", "The mesh of phonons stands for a supercell 11 Å wide. The electrons' smearing of 0.4 eV, with which the phonons were calculated, can hide a weak charge-density wave. For the sums over the Fermi surface, the phonons and their coupling were interpolated onto a much denser mesh.", "The resistivity that is given without an axis is the inverse of the conductivity's mean over directions, the mean free path is a mean too, and the plasma energy a root mean square.", "The mean free path isn't scaled to the converged plasma energy, and its convergence with the mesh for the Fermi surface wasn't checked. With an eighth of the points on the mesh for the Fermi surface, the resistivity comes out within 1%, and the wire's differs by under 1%. The full mesh's density of states is within 3% of the converged one. The phonons' own mesh wasn't refined.", "In our tests on 19 superconductors, which were without spin–orbit coupling, λ in PBEsol missed the value inferred from experiment by a factor of 1.4 on average.", "It's in PBEsol since we don't run r²SCAN's linear response with spin–orbit coupling."], "caution": "Some of these results are doubtful; see the notes after them.", "values": {"resistivity_300K_microohm_cm": 4.5, "resistivity_by_axis_300K_microohm_cm": {"a": 4.6, "c": 4.4}, "resistivity_rise_300K_percent_per_K": 0.37, "resistivity_77K_microohm_cm": 0.61, "resistivity_of_8nm_wire_along_best_of_three_axes_300K_microohm_cm": 19, "current_weighted_mean_free_path_300K_nm": 26, "drude_lifetime_300K_fs": 25, "electronic_thermal_conductivity_by_wiedemann_franz_300K_W_per_m_K": 160, "plasma_energy_eV": 6.6, "plasma_energy_by_axis_eV": {"a": 6.5, "c": 6.8}, "root_mean_square_fermi_speed_1e6_m_per_s": 0.83, "states_of_both_spins_at_fermi_level_per_eV_per_atom": 0.39, "electron_phonon_coupling_lambda": 0.18, "transport_electron_phonon_coupling": 0.18, "phonon_energy_below_which_half_of_the_transport_coupling_lies_meV": 20, "phonon_energy_below_which_half_of_the_resistivity_at_77K_lies_meV": 19}, "structure": {"cell": {"a": 4.518, "c": 3.197}, "sites": [["Ta", "1a", 0, 0, 0], ["W", "1c", 0.5, 0.5, 0], ["W", "2e", 0, 0.5, 0.5]], "relaxed_in": "r²SCAN", "starting_structure": "a calculated one from the Alexandria database"}, "ground_state": {"method": "r²SCAN", "program": "dft", "energy_above_hull_meV_per_atom": 8, "magnetic_order": "none"}, "notes_on_the_results": {"notes": ["The values aren't for the structure given, but for the one to which it relaxes again in PBEsol without spin–orbit coupling, where its volume is 1.5% smaller.", "In μΩ cm, the resistivity is 1207 times the transport coupling, λ_tr, over the square of the plasma energy in eV, times 0.95 for how fully 300 K excites the phonons, and times 0.95 for the rest: the current favours the states that scatter least, and the bands change within kT of the Fermi level. The rise with temperature and the value at 77 K are by Ziman's formula, which at 77 K lay 10 to 80% above the full Boltzmann equation in our tests.", "The wire is a square one along a, the best of three directions at right angles, whose walls scatter every electron diffusely. Wires in other directions may differ: in our two tests on cubic metals, they gave up to 7% more in NiAl, and about twice as much in ReO₃."]}, "run_times": {"this_property": ["PBEsol single point (4 atoms, 175 k-points): 4 s on 4 vCPUs (AMD EPYC).", "PBEsol relaxation, 2 runs (4 atoms, 5 steps): 7 s (512 k-points) and 17 s (3,328 k-points) on 4 vCPUs (AMD EPYC).", "PBEsol+SOC DFPT electron–phonon coupling with its ground state, Boltzmann resistivity and Eliashberg equations (4 atoms, 432 k-points, 16-point q-mesh, 8,192-point fine k- and q-mesh): 12 min on 60 vCPUs (Intel Xeon).", "Together these used 12 vCPU-hours."]}}